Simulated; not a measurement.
{"formula": "CaPd4SnP2", "space_group": "P4/mmm", "property": "relaxed structure and formation energy", "method": {"name": "r²SCAN", "program": "dft", "known_error": "On compounds other than oxides and halides in our tests, it missed measured formation enthalpies by 0.06 eV per atom and volumes by 1.6% on average. Its competing phases and elements may have used any of our builds. Put on one zero, their energies agreed within 0.13 meV per atom in nine of ten, but about one magnetic run in fifty ended in another state."}, "notes": ["A learned potential took the relaxation's first steps, and DFT finished it. No distortion of lower symmetry was looked for, except any that an order of spins or orbitals brings, so the crystal may be unstable against one.", "The values with spin–orbit coupling rest on a further run, with no atom moved. All the others leave it out.", "The hull is built from a list of measured and predicted phases of these elements, in the same method. Most of those were relaxed by a learned potential and then loosely by DFT, which in a few left the potential's cell as it was.", "In our tests the cohesive energies of 22 transition metals missed by 0.4 eV per atom on average, and a compound carries its elements' errors in proportion.", "The states at the Fermi level are averaged over about 0.1 eV.", "Our list of phases has no other structure of this formula, so none was compared.", "r²SCAN puts grey tin, the reference for Sn, about 0.1 eV per atom too far below white tin, the metal (against the real difference in Mehl et al., arXiv:2010.07168). So a metal's formation energy can be about 0.1 eV too high for each Sn atom, as our fit to measured intermetallics also finds, with a wide scatter. That changes its energy above the hull only where elemental Sn is a competing phase."], "values": {"formation_energy_eV_per_atom": -0.743, "energy_above_hull_meV_per_atom": 36, "cohesive_energy_eV_per_atom": 4.31, "band_gap_eV": 0.0, "states_at_fermi_level_per_eV_per_atom": 0.38, "unenhanced_sommerfeld_coefficient_mJ_per_K2_per_mol_of_atoms": 0.91, "density_g_per_cm3": 7.59, "volume_Å3_per_atom": 17.68, "magnetic_order": "none", "formation_energy_with_spin_orbit_eV_per_atom": -0.739, "band_gap_with_spin_orbit_eV": 0.0, "states_at_fermi_level_with_spin_orbit_per_eV_per_atom": 0.39, "dimensions_of_bonding": 3, "is_polar": false, "nearest_neighbours_Å": {"P–P": 2.21, "Pd–P": 2.42, "Pd–Sn": 2.69, "Ca–Pd": 3.11}, "neighbours": {"Ca": "8 Pd at 3.11 Å and 8 P at 3.20 Å", "Pd": "2 P at 2.42 Å (123° apart), 2 Sn at 2.69 Å, 4 Pd at 3.00 Å and 2 Ca at 3.11 Å", "Sn": "8 Pd at 2.69 Å [cube]", "P": "1 P at 2.21 Å, 4 Pd at 2.42 Å and 4 Ca at 3.20 Å"}, "shortest_distances_of_other_pairs_Å": {"Ca–Sn": 3.92}, "lowest_mixture_of_other_formulas": [{"formula": "Ca2Pd4P3", "space_group": "I-4m2", "share_of_atoms": 0.562, "formation_energy_eV_per_atom": -0.978, "structure_is_by_analogy": true}, {"formula": "PdSn", "space_group": "Pnma", "share_of_atoms": 0.196, "formation_energy_eV_per_atom": -0.503, "structure_is_from": "the Materials Project"}, {"formula": "Pd5SnP", "space_group": "P4/mmm", "share_of_atoms": 0.188, "formation_energy_eV_per_atom": -0.552, "structure_is_from": "the Materials Project"}, {"formula": "PdP2", "space_group": "C2/c", "share_of_atoms": 0.054, "formation_energy_eV_per_atom": -0.497, "structure_is_from": "the Materials Project"}], "energy_above_that_mixture_meV_per_atom": 36}, "structure": {"cell": {"a": 4.246, "c": 7.847}, "sites": [["Ca", "1a", 0, 0, 0], ["Pd", "4i", 0, 0.5, 0.2889], ["Sn", "1b", 0, 0, 0.5], ["P", "2h", 0.5, 0.5, 0.1408]], "relaxed_in": "r²SCAN", "before_relaxation": {"source": "a calculated one from the Alexandria database", "space_group": "P4/mmm", "cell": {"a": 4.269, "c": 7.934}, "sites": [["Ca", "1a", 0, 0, 0], ["Pd", "4i", 0, 0.5, 0.2867], ["Sn", "1b", 0, 0, 0.5], ["P", "2h", 0.5, 0.5, 0.1393]]}}, "notes_on_the_results": {"notes": ["Through its 8 P, Ca shares faces with 4 Ca, and edges with 4 Ca. That count leaves out Pd and Sn.", "The formation energy is relative to fcc Ca, fcc Pd (ferromagnetic in r²SCAN, unlike the real metal; the moments lower that metal by about 10 meV per Pd atom), grey Sn and black P (measured enthalpies usually start from red P or else from white P, which lies higher).", "No lower state came from starting with parallel spins."]}, "run_times": {"relaxation_and_ground_state": ["The learned potential PET-MAD, first guess at the structure, which DFT may not use (8 atoms): 14 s on 4 vCPUs (Intel Xeon).", "r²SCAN single point, 5 runs (8 atoms): from 8 s (216 k-points, light settings) to 15 s (216 k-points, spin-polarised, light settings) on 4 vCPUs (AMD EPYC), summing to 61 s.", "r²SCAN relaxation (8 atoms, 294 k-points, 5 steps): 22 s on 4 vCPUs (AMD EPYC).", "r²SCAN single point with band energies (8 atoms, 300 k-points, bands at 160 k-points): 16 s on 4 vCPUs (AMD EPYC).", "r²SCAN single point with density of states (8 atoms, 128 k-points, 1,024-point k-mesh for the density of states): 21 s on 4 vCPUs (AMD EPYC).", "r²SCAN+SOC single point with density of states (8 atoms, 128 k-points, 1,024-point k-mesh for the density of states): 19 s on 16 vCPUs (AMD EPYC).", "Together these used 14 vCPU-minutes."]}}